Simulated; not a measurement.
{"formula": "Ca6Se5S", "space_group": "C2/m", "property": "surface energy and band edges", "of": {"face": "(1 3 1)", "termination": "Ca6Se5S, with Ca6Se5S at 2.93 Å beneath it as cut"}, "method": {"name": "r²SCAN+rVV10 on a slab, with HSE06 for the band edges that are marked so", "program": "our DFT code", "known_error": "In our tests on ten faces, ionisation energies were on average 0.4 eV off in HSE06 and 0.8 in r²SCAN, and up to 1.1 and 1.7 too low (MgO), and seven faces' affinities 0.3 and 0.4 eV off on average, and up to 0.9 and 1.2; the surface energy is untested."}, "notes": ["The cut breaks 9.7 Ca–Se (2.93 to 2.97 Å) and 1.9 Ca–S (2.89 Å) bonds per nm², for the two new faces together.", "The slab is bare and stoichiometric. A learned potential (PET-OMat) chose its cut and starting positions, from which r²SCAN+rVV10 relaxed it, with its middle held. A reconstruction may have been missed.", "The remaining notes are on the crystal's structure and ground state.", "The gap in r²SCAN+rVV10 is typically 20 to 30% too narrow, by our tests."], "values": {"surface_energy_J_per_m2": 0.57, "ionisation_energy_eV": 4.96, "electron_affinity_eV": 2.48, "ionisation_energy_hse06_eV": 5.21, "electron_affinity_hse06_eV": 2.2, "gap_at_face_eV": 2.47, "tensile_surface_stress_averaged_over_directions_N_per_m": 1.0, "outer_atoms_move_out_from_slab_middle_A": {"Ca": -0.08, "Se": 0.07, "S": -0.05}}, "structure": {"cell": {"a": 7.19, "b": 12.452, "c": 7.188, "beta": 109.48}, "sites": [["Ca", "4i", 0.2551, 0, 0.7468], ["Ca", "8j", 0.246, 0.3364, 0.7471], ["Se", "2a", 0, 0, 0], ["Se", "4g", 0, 0.3324, 0], ["Se", "4h", 0, 0.1667, 0.5], ["S", "2d", 0, 0.5, 0.5]], "relaxed_in": "r²SCAN+rVV10", "starting_structure": "a calculated one from the Alexandria database", "slab": {"atoms": 72, "thickness_A": 17.6, "surface_cell": {"a": 9.28, "b": 11.74, "gamma": 108.4}}}, "ground_state": {"method": "r²SCAN+rVV10", "program": "our DFT code", "energy_above_hull_meV_per_atom": 5, "magnetic_order": "none"}, "repeats": [{"of": "a slab", "report": ["VASP repeated this slab, with its atoms where our DFT code left them. Its figures, with our DFT code's in brackets, are: surface energy 0.57 J/m² (0.57 J/m²); surface stress 1.0 N/m (1.0 N/m); ionisation energy 4.96 eV (4.96 eV); electron affinity 2.48 eV (2.48 eV).", "Its runs were for 2 slabs together."]}], "run_times": {"this_property": ["The learned potential PET-OMat, first guess at the structure, which DFT may not use (12 atoms): 13 s on 4 vCPUs (AMD EPYC).", "The learned potential PET-OMat, screening and relaxations of candidate slabs, 3 runs (at most 128 atoms): from 27 s (1 face) to 3.9 min (17 faces) on 16 vCPUs, summing to 4.8 min.", "Our DFT code, r²SCAN+rVV10 relaxation in a fixed cell, 6 runs (cell with vacuum): from 26 s (24 atoms, 9 k-points, 4 steps) to 1.7 min (72 atoms, 4 k-points, 4 steps) on 16 vCPUs (Intel Xeon), summing to 5.4 min.", "Our DFT code, r²SCAN+rVV10 single point, 6 runs (cell with vacuum): from 19 s (36 atoms, 9 k-points) to 90 s (72 atoms, 6 k-points) on 16 vCPUs (Intel Xeon), summing to 4.6 min.", "Our DFT code, r²SCAN+rVV10 single point, 6 runs: from 19 s (12 atoms, 54 k-points) to 54 s (48 atoms, 2 k-points, cell with vacuum) on 4 vCPUs (Intel Xeon), summing to 3.2 min.", "Our DFT code, r²SCAN+rVV10 single point with band energies, 3 runs (cell with vacuum): from 41 s (36 atoms, 9 k-points, bands at 20 k-points) to 3.9 min (72 atoms, 6 k-points, bands at 14 k-points) on 16 vCPUs (Intel Xeon), summing to 7.2 min.", "Our DFT code, r²SCAN+rVV10 single point with band energies, 2 runs (12 atoms, bands at 1 k-point): 12 s (3×3×3 k-mesh) and 16 s (36 k-points) on 4 vCPUs (Intel Xeon).", "Our DFT code, HSE06 single point with band energies (12 atoms, 36 k-points, bands at 2 k-points): 37 s on 16 vCPUs (AMD EPYC).", "Our DFT code, HSE06 single point, 3 runs (cell with vacuum): from 44 s (24 atoms, 4 k-points) to 3.4 min (48 atoms, 4 k-points) on 16 vCPUs (Intel Xeon), summing to 5.7 min.", "Together these used 7.8 vCPU-hours.", "These runs were for 3 cuts of its faces together."]}}